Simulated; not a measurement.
{"material": "amorphous SiO₂/largely crystalline HfO₂ with an oxide layer of 50% Ce and 50% W", "family": "dipole layers between amorphous silica and largely crystalline hafnia", "design": {"dopant": "Ce", "codopant": "W", "share": 50}, "added_cations_1e14_per_cm2": {"Ce": 3.63, "W": 3.63}, "method": "Learned potentials made this structure. NEP89 quenched the two films, and PET-MAD relaxed them, and then, with every mass set to 25 u, melted the middle of the stack at 5000 K, held it at 3200 K for 4.5 ps, cooled it to 1400 K in 9 ps and then to 100 K, and relaxed it. r²SCAN at 500 eV (PAW, Γ point, dipole correction) then relaxed it for up to 12 steps, towards 0.12 eV/Å. Atoms tagged 0 stayed where the potentials put them, and those tagged 2 moved as one body. The undoped stacks' and crystalline oxides' values were calculated beforehand in the DFT code, with the same PAW files. A threshold shift is the vacuum step of a blank, which is the same stack with a layer of HfO₂, less this stack's.", "check_against_measurements": "This method missed its check: for six elements, differences between mean shifts were 0.32 V off, where 0.25 was allowed and predicting no change gives 0.44. That supports a large change's direction, and not its size. The other quantities are unchecked. No measured shift was compared for Ce. No measured shift was compared for W.", "limits": "There is no silicon channel, gate metal or fixed charge, and the layer was put at the interface by hand. The potentials have no explicit long-range electrostatics. PET-MAD's energies favour large dipoles more than r²SCAN's do, so it probably exaggerates differences between layers. The slab's free faces can set its gap. The melt's height is fixed by an assumed volume for each oxide, which the added thickness mostly repeats.", "note": "This is one small glass. Its step scatters from glass to glass by 0.6 to 1.2 V, depending on the layer, so only the mean of many is a prediction. A state's shares are as the DFT code divides it among the atoms, and another division would give other shares.", "zero_of_the_shifts": "The blank only adds HfO₂ to HfO₂, which should shift nothing, yet its vacuum step lies 0.26 ± 0.05 V from that of the stack with no layer, for an unknown cause. So the zero of these shifts is unsure by about that much, and those from the blank were mostly more negative than the measured ones.", "threshold_shift_of_all_cells_V": {"mean": -0.465, "standard_error": 0.059, "cells": 124, "mean_from_the_stack_with_no_layer": -0.196}, "r2SCAN": {"vacuum_step_hafnia_less_silica_eV": -1.463, "slab_gap_eV": 1.041, "highest_filled_state_shares": {"Si": 0.0, "O": 0.94, "Hf": 0.05, "W": 0.0, "Ce": 0.0}, "lowest_empty_state_shares": {"Si": 0.0, "O": 0.04, "Hf": 0.0, "W": 0.0, "Ce": 0.96}, "threshold_shift_V": 0.303, "largest_force_left_eV_per_angstrom": 1.799, "dopants": {"Ce": {"effective_coordination_number": 5.49, "oxygen_bond_angstrom": 2.252, "share_of_its_oxygens_on_Si": 0.48, "share_of_its_oxygens_on_Hf": 0.57}, "W": {"effective_coordination_number": 4.51, "oxygen_bond_angstrom": 1.838, "share_of_its_oxygens_on_Si": 0.0, "share_of_its_oxygens_on_Hf": 0.79}}, "Si_O_Si_bridges": 43, "oxygens_on_one_Si": 10, "O_O_bonds": 0}, "structure_from_the_learned_potentials": {"cell_angstrom": [10.5, 10.5, 31.0], "elements": "Si Si O O Si O Si O Si Si O O O O O O Si O O Si O O Si O O O O O Si O O O O Si O O Si Si O O Si O Si Si O O Si Si O O O O O O Si O O O O O O O Si O O Si O Si Si O O Si O O O O O O Hf O Hf O O O Hf O O O O O O O Hf O O Hf O O O Hf O Hf Hf Hf Hf O Hf O Hf Hf O Hf O O O O O Hf O O Hf Hf O O Hf Hf O O O O O O O O O Hf Hf O O O Hf O Hf Hf O W W O O O O O O O O Ce O W O O W O O O O O Ce O Ce O O Ce", "tags": "0101000011100001110111100100111111100110000111000101011000111001111011102221111221112111112212221111212212212112212121122121211112111222112111121111111111111111111111111111", "positions_angstrom": [[4.026, 0.804, 6.395], [7.806, 5.33, 14.266], [7.85, 9.579, 5.549], [7.737, 6.735, 10.317], [6.425, 9.243, 6.307], [7.815, 1.216, 8.763], [9.622, 6.257, 6.224], [5.628, 2.714, 9.042], [0.178, 5.723, 14.043], [2.76, 2.536, 10.882], [5.411, 7.682, 9.692], [0.784, 2.546, 5.704], [5.471, 4.987, 5.755], [0.204, 5.222, 5.524], [9.85, 6.064, 7.843], [8.027, 1.39, 13.533], [6.676, 1.756, 9.797], [2.051, 9.816, 9.676], [6.724, 6.075, 7.816], [6.444, 6.455, 9.359], [10.422, 4.418, 10.043], [3.693, 3.778, 10.484], [0.259, 4.006, 11.581], [9.876, 7.841, 5.877], [8.093, 5.905, 5.715], [5.792, 0.567, 10.439], [2.8, 4.302, 5.643], [1.184, 4.244, 7.717], [7.541, 7.006, 11.921], [7.514, 2.33, 11.061], [1.487, 6.38, 9.296], [2.126, 1.98, 9.514], [2.684, 0.679, 14.248], [4.76, 4.048, 9.325], [5.746, 5.133, 9.962], [3.598, 0.368, 7.928], [8.024, 10.09, 8.672], [4.841, 7.806, 11.229], [3.394, 3.219, 14.624], [4.524, 2.376, 6.239], [1.084, 0.961, 6.007], [5.212, 10.276, 5.923], [9.383, 9.387, 6.119], [9.096, 9.33, 11.304], [6.761, 4.459, 18.925], [3.569, 1.362, 11.626], [1.238, 4.073, 6.105], [2.177, 0.593, 8.717], [4.113, 4.438, 7.896], [4.346, 9.324, 11.578], [6.049, 7.687, 5.908], [9.408, 0.379, 11.713], [2.629, 0.649, 5.527], [8.024, 9.456, 10.119], [8.654, 1.785, 12.066], [6.734, 9.429, 7.909], [9.28, 9.691, 7.724], [1.032, 0.646, 7.595], [0.463, 5.343, 12.481], [1.58, 3.106, 11.786], [5.555, 0.648, 13.121], [10.432, 10.447, 5.426], [4.257, 4.004, 6.339], [8.358, 8.368, 12.412], [7.883, 5.616, 12.649], [6.717, 0.587, 14.235], [9.62, 3.045, 12.24], [0.467, 5.274, 8.737], [4.821, 0.363, 11.706], [10.344, 8.493, 10.85], [2.583, 7.007, 18.572], [6.55, 6.152, 6.222], [5.502, 9.845, 24.762], [7.968, 8.426, 23.42], [2.952, 9.968, 24.875], [4.929, 6.577, 19.676], [9.214, 4.13, 17.241], [0.247, 1.312, 22.855], [2.474, 3.257, 19.201], [10.475, 9.996, 24.918], [9.804, 1.422, 24.566], [10.306, 7.303, 14.05], [0.268, 8.276, 22.928], [0.592, 2.406, 15.049], [9.571, 4.759, 24.433], [3.995, 9.128, 20.068], [7.877, 8.398, 16.826], [3.397, 1.457, 19.331], [6.542, 3.003, 20.997], [0.132, 5.024, 22.641], [3.064, 6.626, 24.803], [7.992, 4.574, 23.249], [1.993, 8.29, 20.144], [0.567, 3.085, 24.712], [8.437, 6.451, 24.893], [6.724, 10.03, 23.192], [1.949, 9.522, 18.468], [1.806, 6.509, 21.156], [5.39, 5.028, 22.762], [0.624, 0.132, 17.416], [5.532, 1.37, 22.957], [5.816, 8.202, 20.6], [4.207, 8.308, 24.314], [1.897, 3.081, 23.186], [7.786, 0.093, 19.293], [2.72, 8.335, 22.9], [1.608, 10.032, 23.269], [6.545, 10.175, 21.155], [4.259, 1.122, 24.566], [0.288, 1.271, 20.69], [1.361, 10.092, 21.144], [9.629, 8.101, 24.47], [0.377, 6.511, 24.774], [6.866, 6.537, 21.327], [2.797, 4.873, 22.959], [7.028, 9.534, 14.597], [5.784, 1.812, 25.574], [5.7, 4.829, 20.726], [1.282, 9.251, 15.741], [8.654, 3.031, 25.274], [6.933, 6.4, 23.376], [0.08, 5.523, 20.513], [8.043, 0.941, 23.844], [1.494, 2.941, 21.078], [4.326, 5.009, 24.468], [6.083, 8.094, 15.83], [0.044, 7.582, 19.863], [3.209, 6.382, 16.346], [4.032, 3.681, 20.546], [3.483, 3.086, 24.637], [5.415, 8.346, 22.622], [0.764, 1.678, 18.752], [7.333, 6.773, 14.832], [5.555, 6.838, 24.75], [2.737, 1.217, 23.045], [1.69, 6.536, 23.205], [3.922, 10.217, 18.255], [8.908, 0.805, 20.706], [6.015, 4.364, 25.254], [8.933, 5.788, 19.27], [1.383, 5.808, 17.058], [4.241, 8.741, 14.786], [9.061, 7.674, 18.472], [6.844, 2.879, 24.335], [9.501, 3.564, 20.258], [8.414, 3.784, 18.81], [2.593, 9.434, 14.479], [10.348, 7.126, 16.981], [8.121, 2.023, 18.296], [4.835, 8.671, 17.373], [2.694, 0.891, 16.784], [7.421, 8.542, 19.419], [1.116, 4.85, 18.971], [5.794, 0.507, 18.826], [6.001, 7.38, 12.256], [8.576, 2.535, 15.658], [2.06, 3.534, 17.059], [4.259, 6.272, 17.843], [3.976, 4.566, 18.214], [6.713, 1.404, 15.619], [2.28, 2.386, 15.607], [5.825, 6.357, 16.953], [9.365, 4.916, 14.593], [9.632, 0.331, 15.99], [3.536, 6.907, 11.393], [9.598, 9.781, 18.5], [9.294, 8.695, 15.175], [7.141, 3.983, 14.832], [1.834, 7.964, 10.675], [1.282, 5.361, 15.121], [1.929, 8.797, 13.001], [5.071, 1.603, 20.753]]}, "structure_after_r2SCAN": {"cell_angstrom": [10.5, 10.5, 31.0], "elements": "Si Si O O Si O Si O Si Si O O O O O O Si O O Si O O Si O O O O O Si O O O O Si O O Si Si O O Si O Si Si O O Si Si O O O O O O Si O O O O O O O Si O O Si O Si Si O O Si O O O O O O Hf O Hf O O O Hf O O O O O O O Hf O O Hf O O O Hf O Hf Hf Hf Hf O Hf O Hf Hf O Hf O O O O O Hf O O Hf Hf O O Hf Hf O O O O O O O O O Hf Hf O O O Hf O Hf Hf O W W O O O O O O O O Ce O W O O W O O O O O Ce O Ce O O Ce", "tags": "0101000011100001110111100100111111100110000111000101011000111001111011102221111221112111112212221111212212212112212121122121211112111222112111121111111111111111111111111111", "positions_angstrom": [[4.026, 0.804, 6.395], [7.731, 5.525, 14.419], [7.85, 9.579, 5.549], [7.71, 6.702, 10.369], [6.425, 9.243, 6.307], [7.815, 1.216, 8.763], [9.622, 6.257, 6.224], [5.628, 2.714, 9.042], [0.107, 5.742, 14.203], [2.708, 2.57, 10.841], [5.423, 7.687, 9.669], [0.784, 2.546, 5.704], [5.471, 4.987, 5.755], [0.204, 5.222, 5.524], [9.85, 6.064, 7.843], [7.77, 1.726, 13.612], [6.682, 1.776, 9.795], [2.024, 9.825, 9.674], [6.724, 6.075, 7.816], [6.441, 6.443, 9.361], [10.413, 4.473, 10.097], [3.653, 3.804, 10.458], [0.233, 4.05, 11.64], [9.876, 7.841, 5.877], [8.093, 5.905, 5.715], [5.852, 0.557, 10.464], [2.8, 4.302, 5.643], [1.184, 4.244, 7.717], [7.455, 7.032, 11.951], [7.464, 2.459, 11.038], [1.412, 6.426, 9.349], [2.083, 2.0, 9.478], [2.478, 0.821, 14.076], [4.75, 4.046, 9.322], [5.73, 5.133, 9.965], [3.598, 0.368, 7.928], [8.024, 10.09, 8.672], [4.795, 7.834, 11.175], [2.981, 3.439, 14.347], [4.524, 2.376, 6.239], [1.084, 0.961, 6.007], [5.212, 10.276, 5.923], [9.383, 9.387, 6.119], [9.05, 9.416, 11.426], [6.564, 5.033, 18.766], [3.537, 1.386, 11.537], [1.238, 4.073, 6.105], [2.177, 0.593, 8.717], [4.113, 4.438, 7.896], [4.26, 9.347, 11.49], [6.049, 7.687, 5.908], [9.117, 0.46, 11.941], [2.629, 0.649, 5.527], [8.16, 9.43, 10.105], [8.501, 1.946, 12.157], [6.734, 9.429, 7.909], [9.28, 9.691, 7.724], [1.032, 0.646, 7.595], [0.453, 5.312, 12.661], [1.534, 3.115, 11.769], [5.43, 0.684, 13.088], [10.432, 10.447, 5.426], [4.257, 4.004, 6.339], [8.298, 8.363, 12.433], [7.716, 5.685, 12.791], [6.555, 0.734, 14.227], [9.575, 3.112, 12.306], [0.467, 5.274, 8.737], [4.766, 0.375, 11.645], [10.47, 8.811, 11.282], [2.32, 7.595, 18.59], [6.55, 6.152, 6.222], [5.342, 10.388, 24.71], [7.808, 8.969, 23.368], [2.792, 10.512, 24.823], [4.777, 7.015, 19.61], [8.986, 4.442, 17.298], [0.087, 1.902, 22.803], [2.417, 3.689, 19.078], [10.315, 10.539, 24.866], [9.644, 1.965, 24.513], [10.265, 7.33, 14.202], [0.107, 8.804, 22.871], [0.564, 2.134, 15.771], [9.411, 5.302, 24.38], [3.761, 9.54, 20.13], [7.662, 8.697, 16.919], [3.292, 1.828, 19.322], [6.561, 3.541, 20.768], [-0.015, 5.518, 22.589], [2.904, 7.169, 24.751], [7.832, 5.117, 23.196], [1.728, 8.851, 20.167], [0.407, 3.628, 24.66], [8.277, 6.995, 24.841], [6.564, 10.573, 23.14], [1.74, 10.071, 18.474], [1.664, 6.981, 21.101], [5.25, 5.501, 22.699], [0.386, 0.564, 17.316], [5.372, 1.913, 22.904], [5.595, 8.686, 20.56], [4.047, 8.851, 24.262], [1.737, 3.624, 23.134], [7.67, 0.513, 19.288], [2.56, 8.878, 22.847], [1.448, 10.575, 23.217], [6.36, 10.677, 21.12], [4.099, 1.665, 24.514], [0.092, 1.89, 20.629], [1.157, 10.669, 21.118], [9.469, 8.644, 24.418], [0.217, 7.055, 24.722], [6.696, 7.054, 21.281], [2.637, 5.416, 22.907], [7.02, 9.704, 14.52], [5.624, 2.355, 25.522], [5.606, 5.362, 20.646], [1.014, 9.63, 15.78], [8.494, 3.575, 25.222], [6.773, 6.943, 23.324], [0.04, 5.852, 20.458], [7.883, 1.485, 23.792], [1.373, 3.565, 20.988], [4.166, 5.552, 24.416], [6.021, 8.362, 15.876], [-0.153, 7.979, 19.878], [2.859, 7.296, 16.28], [4.009, 4.129, 20.366], [3.323, 3.629, 24.585], [5.253, 8.861, 22.579], [0.619, 2.084, 18.688], [7.43, 7.029, 14.958], [5.395, 7.381, 24.698], [2.577, 1.76, 22.993], [1.53, 7.079, 23.153], [3.788, 10.588, 18.283], [8.758, 1.247, 20.697], [5.855, 4.908, 25.202], [8.794, 6.131, 19.337], [1.18, 6.46, 17.107], [4.314, 9.258, 15.046], [8.834, 8.066, 18.57], [6.684, 3.422, 24.282], [9.39, 3.909, 20.218], [8.169, 4.208, 18.85], [2.562, 9.661, 14.712], [10.071, 7.591, 17.003], [7.85, 2.424, 18.272], [4.788, 8.864, 17.622], [3.081, 0.756, 16.491], [7.285, 8.988, 19.492], [0.968, 5.206, 18.755], [5.653, 0.853, 18.8], [5.928, 7.468, 12.25], [8.223, 2.708, 15.836], [2.594, 3.249, 17.062], [4.0, 6.969, 17.757], [3.482, 5.284, 18.107], [6.395, 1.514, 15.627], [2.371, 2.337, 15.548], [5.381, 6.608, 16.63], [9.252, 4.938, 14.658], [9.182, 0.491, 15.965], [3.506, 6.917, 11.33], [9.401, 10.194, 18.438], [9.182, 8.889, 15.165], [6.95, 4.272, 15.077], [1.787, 8.005, 10.747], [1.113, 5.436, 15.417], [2.113, 8.729, 13.351], [5.009, 2.109, 20.654]]}, "run_times": ["melt and quench of 2 cells with the learned potential PET-MAD, 64 runs (172 atoms): 3,196 to 5,453 s each on 4 vCPUs (AMD EPYC).", "r²SCAN relaxation, 128 runs (172 atoms): 432 to 8,788 s each on 16 vCPUs (AMD EPYC, Intel Xeon).", "HSE06 single point, 4 runs (172 atoms): 599 to 1,943 s each on 16 vCPUs (AMD EPYC, Intel Xeon)."]}